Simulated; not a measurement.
{"formula": "BiSbF8", "space_group": "P2_1/m", "property": "lattice thermal conductivity", "of": {"temperature_K": 300}, "method": {"name": "the phonons' Boltzmann equation by relaxation times, with three-phonon and isotope scattering, and wave-like tunnelling between branches, on forces from r²SCAN+rVV10", "program": "The DFT code and phono3py 4.13, with our own scripts for the force constants", "known_error": "In our tests near 300 K, some in PBEsol, crystals that were too anharmonic for this method or had imaginary modes came out at 0.3 to 4 times the measured value."}, "notes": ["The crystal is taken as perfectly ordered, and any mixing of its elements on one kind of site, as in a solid solution, would usually lower the conductivity, and greatly if their masses differ widely.", "An element's sites are numbered in the order in which the structure lists them.", "Wavevectors q are in the reciprocal axes of the conventional cell.", "The vibrations are calculated without spin–orbit coupling, which can shift them with such heavy atoms.", "The remaining notes are on the crystal's structure and ground state.", "Without spin–orbit coupling, the gap in r²SCAN+rVV10 of a compound of Pb, Bi or Po can be far wider than the real one, as it is in PbTe and Bi₂Te₃.", "With spin–orbit coupling a gap in r²SCAN+rVV10 is usually too narrow, so it needn't be nearer the real one than the gap without."], "caution": "Some of these results are doubtful; see the notes after them.", "values": {"conductivity_W_per_m_K": null}, "structure": {"cell": {"a": 6.265, "b": 6.631, "c": 7.128, "beta": 105.08}, "sites": [["Bi", "2e", 0.0764, 0.25, 0.4198], ["Sb", "2e", 0.6902, 0.25, 0.8118], ["F", "2e", -0.0454, 0.25, 0.7208], ["F", "2e", 0.446, 0.25, -0.0863], ["F", "2e", 0.506, 0.25, 0.5545], ["F", "2e", 0.8831, 0.25, 0.0679], ["F", "4f", 0.1954, 0.5309, 0.6088], ["F", "4f", 0.2868, 0.4659, 0.1986]], "relaxed_in": "r²SCAN+rVV10", "starting_structure": "a guess, made by putting other elements into another crystal's structure, and relaxing or resizing it with learned potentials"}, "ground_state": {"method": "r²SCAN+rVV10", "program": "dft", "energy_above_hull_meV_per_atom": 0, "magnetic_order": "none"}, "notes_on_the_results": {"notes": ["The conductivity isn't settled, since the fitted force constants give imaginary phonons, among them one of 22i cm⁻¹ at q = (1/2, 0, 1/2) (in the Brillouin zone of P2_1/m), with 83% of its kinetic energy on F (30% on F6 and 20% on F1) and 15% on Sb, so the crystal may be unstable at 0 K in this method, though the error from the fit or the k-points can be as large in a soft mode.", "With the imaginary modes simply left out, phono3py gives 0.82 W/(m K) at 300 K, as a mean over directions, with principal values from 0.60 to 1.1. That is by relaxation times and tunnelling, and without four-phonon scattering. It may be far off, and counts as no value. In our test in DFT, five real crystals with modes of up to 110i cm⁻¹ came out at 0.3 to 1.9 times their measured conductivities.", "Its harmonic spectrum, by frozen waves, leaves it unsettled whether any mode is imaginary. The lowest came out at 6i cm⁻¹ at q = (1/2, 0, 0).", "The remaining notes are on the crystal's structure and ground state.", "The crystal's relaxation moved far from the starting structure.", "An estimate puts this formula's other structure higher. It rests on a stored DFT result in the DFT code's r²SCAN+D4, shifted by a fit to the scale of the DFT code's r²SCAN+rVV10. Only the shift depends on a structure that a learned potential relaxed."]}, "run_times": {"this_property": ["Drawing of randomly displaced supercells: 2 s on 4 vCPUs (AMD EPYC).", "r²SCAN+rVV10 single point, 74 runs: from 8 s (60 atoms, 4 k-points) to 29 s (100 atoms, 2×2×2 k-mesh) on 16 vCPUs (AMD EPYC), summing to 17 min.", "r²SCAN DFPT permittivity and Born charges with their ground state (20 atoms, 36 k-points, further k-points of its own for the field's response): 15 s on 16 vCPUs (AMD EPYC).", "phono3py, harmonic phonons, after a fit of force constants to given forces (20 atoms, 343 q-points): 2.2 min on 16 vCPUs (AMD EPYC).", "phono3py, phonon Boltzmann transport by relaxation times with three-phonon scattering, after a fit of force constants to given forces (20 atoms, 343 q-points): 4.2 min on 16 vCPUs (AMD EPYC).", "Together these used 6.2 vCPU-hours."]}}